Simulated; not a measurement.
{"formula": "PbO2", "space_group": "Pbcn", "property": "phonon-limited electrical resistivity", "method": {"name": "An attempt at harmonic phonons and their coupling to the electrons by linear response in PBEsol, with spin–orbit coupling, and then at the Boltzmann equation, whose result our own script scales to the converged plasma energy", "program": "dft", "known_error": "In our tests on 16 heavy metals it gave 0.6 to 1.3 times the measured resistivities, and typically 0.85 times. Those runs had passed the checks that this one failed."}, "notes": ["The second relaxation has no spin–orbit coupling.", "It's in PBEsol since we don't run r²SCAN's linear response with spin–orbit coupling."], "caution": "Some of these results are doubtful; see the notes after them.", "structure": {"cell": {"a": 5.044, "b": 5.949, "c": 5.479}, "sites": [["Pb", "4c", 0, 0.179, 0.25], ["O", "8d", 0.2325, 0.0958, 0.5722]], "relaxed_in": "r²SCAN", "starting_structure": "a measured one from the Crystallography Open Database"}, "values": {"resistivity_300K_microohm_cm": null}, "ground_state": {"method": "r²SCAN", "program": "dft", "energy_above_hull_meV_per_atom": 0, "magnetic_order": "none"}, "notes_on_the_results": {"notes": ["No value is given. It is a semimetal or a poor metal, with a plasma energy of 0.3 eV in PBEsol, whose few carriers depend too much on the functional and the mesh. There were 2 runs, in which the phonons' mesh, the k-points and the Fermi surface's mesh stood for supercells of the following widths. At 12, 35 and 94 Å, some phonons came out imaginary between the calculated wavevectors. At 15, 30 and 101 Å, the plasma energy was too low, and λ was 0.010.", "Its Fermi surface has features that are too fine for the mesh. The run's numbers follow all the same. They may be far off.", "The DFT code relaxed the crystal again in PBEsol, where its volume is 0.1% larger. Linear response gave its harmonic phonons and their coupling to the electrons, with spin–orbit coupling, on a mesh that stands for a supercell 15 Å wide. The electrons' smearing of 0.4 eV, with which the phonons were calculated, can hide a weak charge-density wave. For the sums over the Fermi surface, the phonons and their coupling were interpolated onto a much denser mesh.", "By the Boltzmann equation, phonons give a perfect crystal 84.3 μΩ cm at 300 K, as the inverse of its mean conductivity. It is 89.5 along a, 77.0 along b and 87.4 along c.", "Carriers, in PBEsol: a plasma energy of 0.30 eV, 0.03 states per eV per atom at the Fermi level, and a root mean square speed of 0.13 × 10⁶ m/s. The plasma energy is a root mean square over directions. It is 0.318 along a, 0.322 along b and 0.239 along c.", "Scattering: λ = 0.01, and λ_tr = 0.02 with each collision counted by how much it turns the current. Half of λ_tr comes from phonons under 18.4 meV. The lifetime, by Drude's formula, is 665 fs.", "In μΩ cm, the resistivity is 1207 λ_tr over the square of the plasma energy in eV, times 0.94 for how fully 300 K excites the phonons, and times 0.31 for the rest: the current favours the states that scatter least, and the bands change within kT of the Fermi level. With only the temperature and the phonons' excitation changed, as in Ziman's formula, it rises by 0.371% per K at 300 K, and falls to 13.2 μΩ cm at 77 K, where that formula errs high. Half of the resistivity at 77 K comes from phonons under 10.3 meV.", "The mean free path, weighted by the current, is 114 nm. A square wire 8 nm wide along c, the best of three directions at right angles, would have 631 μΩ cm, if its walls scatter every electron diffusely. Wires in other directions may differ: in our two tests on cubic metals, they gave up to 7% more in NiAl, and about twice as much in ReO₃.", "By Drude's formula, the resistivity is scaled from the plasma energy on the Fermi surface's mesh to the converged one. The mean free path isn't scaled, and its change with the mesh isn't given. With an eighth of the points on the mesh for the Fermi surface, the resistivity comes out 93% higher, and changes by up to 145% along single directions, and the wire's differs by 16%. The density of states on the mesh for the Fermi surface is 35% below the converged one, so λ is probably about as much too low. The figure that is given for the states at the Fermi level is the converged one, and not the mesh's. These numbers are from the run at 15, 30 and 101 Å. At q = (0, 0.5, 0), q = (0, 0.5, 0.5), q = (0.5, 0.5, 0) and q = (0.5, 0.5, 0.5) in the reciprocal axes of the cell that is given, where a distortion would double the primitive cell, the phonons are merely interpolated, so an instability there could be missed. The usual correction of the interpolated phonons, from a finer mesh of k-points, couldn't be had, so they are interpolated plainly, which can put λ a fifth or more off.", "The remaining notes are on the crystal's structure and ground state.", "The ground state's bands, in r²SCAN, touch or overlap only slightly, and that functional can close a real gap."]}, "run_times": {"this_property": ["PBEsol single point, 2 runs (12 atoms): 5 s (54 k-points) and 14 s (504 k-points) on 4 vCPUs (Intel Xeon).", "PBEsol relaxation (12 atoms, 120 k-points, 6 steps): 11 s on 4 vCPUs (Intel Xeon).", "PBEsol relaxation (12 atoms, 240 k-points, 2 steps): 4 s on 16 vCPUs (Intel Xeon).", "PBEsol+SOC DFPT electron–phonon coupling with its ground state, Boltzmann resistivity and Eliashberg equations, stopped early after an imaginary phonon (12 atoms, 216 k-points, 8-point q-mesh): 2.0 h on 60 vCPUs (Intel Xeon).", "PBEsol+SOC DFPT electron–phonon coupling with its ground state, Boltzmann resistivity and Eliashberg equations (12 atoms, 6×6×6 k-mesh, 3×3×3 q-mesh, 20×20×20 fine k- and q-mesh): 15 h on 60 vCPUs (Intel Xeon).", "Together these used 1040 vCPU-hours."]}}